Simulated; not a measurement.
{"step": "SiBr2Cl* → SiBrCl* + Br*", "face": "TiSi(210)", "about": "Part of a network of reactions for the thermal atomic layer deposition of TiSi on itself. The slab was cut from the crystal at rev-vdW-DF2's lattice (a = 6.520, b = 3.632, c = 4.994 Å), and is 8.2 Å thick, with its lowest 56% of atoms held and Si outermost. In rev-vdW-DF2 it had the lowest surface energy of 38 endings of 9 low-index faces that aren't polar, each in its smallest cell, at chemical potentials midway between those of the film's equilibria with its two neighbouring solids. In rev-vdW-DF2's tests of this slab with Cl, CO and an adatom, a finer k-mesh than the energies' moved an energy of adsorption by up to 0.005 eV (0.3%), a wider cell (where the site was the same) by 0.006 eV (0.4%), and more held layers by 0.03 eV (1.6%), where the percentages are of those energies' mean size.", "method": "Plane-wave PAW DFT in our DFT code. rev-vdW-DF2 made the structures and vibrations, from starts that learned potentials proposed, and r²SCAN+rVV10, optB88-vdW and RPBE are single points on those structures. optB88-vdW is close kin to rev-vdW-DF2, so their agreement shows little, and RPBE has no dispersion, so it binds large fragments too weakly. A star marks what is adsorbed. Each fragment is alone in its cell on a clean face, where a film that grows is crowded and rough. Energies are electronic, with no zero-point energy unless they say so. The slab is Ti32Si32, with its lowest 36 atoms held, in a cell of 0.97 nm² by 25 Å, with a dipole correction. Its k-mesh is 2×2 shifted for structures and 3×3 shifted for energies, which are extrapolated from a Gaussian smearing of 0.2 eV. Each energy had a search for lower electronic states. rev-vdW-DF2's also tested for a magnet, and the other methods have spin only where it found one. Wavenumbers are with the slab held still, so by the reduced mass the stretch of a bond to one of its atoms is too low, by up to about half where that atom is much the lighter. Reactants and products are each at their lowest found, and apart, from runs that aren't among those timed here. Atoms count as bonded within 1.22 times the sum of their covalent radii plus 0.1 Å, and hollows of different stacking aren't told apart.", "search": "The learned potential PET-MAD began 18 scans and 40 guesses with the bonds half made, and refined the lowest, which it also tried at 24 other places. Another learned potential climbed from 32 copies of the lowest tops. DFT tried 3 of the lowest paths, and a lower one may exist. Moves between sites and conformers are taken to be faster than the step. One calculator jumped between all these structures, which is the likely cause of any warning on its trajectory's energy.", "known_errors": ["Against 15 barriers of small molecules on Ru, Rh, Ir and NiAl, derived from measurements (three are those of functionals that match molecular beams, one of them RPBE), the mean absolute error was 0.41 eV (46% of the mean size) in rev-vdW-DF2, 0.50 (55%) in r²SCAN+rVV10, 0.35 (39%) in optB88-vdW and 0.16 (18%) in RPBE. On average rev-vdW-DF2 put the 7 from the gas 0.56 eV (77%) too low, the 5 splittings on the surface 0.29 eV (31%) too low and the 3 recombinations 0.28 eV (22%) too high. In rev-vdW-DF2, 29 differences between them of over 0.2 eV (0.87 on average) were 58% off, and 86% had the right sign. So rev-vdW-DF2 missed our pass mark (0.2 eV and 25%, with differences under 50% off and 85% right in sign). RPBE met it. Trends between faces are barely tested. No measured case had a halogen, a precursor or a large ligand, or was on Mo or a silicide.", "A random 162 steps were searched again on PET-MAD alone, about three times as hard and from another seed. In rev-vdW-DF2 its top was over 0.1 eV lower (about 14% of a typical barrier) in 24, and that much higher in 11. Only 10 of the lower ones were converged saddles that lead to the products, and those were at most 0.5 eV lower.", "As a test of the program alone, VASP made r²SCAN+rVV10 single points on the same structures for 1099 steps of smaller fragments without spin. Its barriers differed from our DFT code's by a mean 0.004 eV (0.6% of their mean size), and by at most 0.03."], "outcome": "The top is a saddle that was converged on DFT's forces, with a negative curvature along its mode. DFT relaxations from its two sides gave the structures before and after it. Those could stop at 0.05 eV/Å, so either may be a shelf and no true minimum.", "top_above_the_reactants_eV": {"rev-vdW-DF2": 0.08, "r²SCAN+rVV10": 0.11, "optB88-vdW": 0.07, "RPBE": 0.08, "range": "0.04 eV, of values near zero (0.04 eV without RPBE)"}, "reaction_energy_eV": {"rev-vdW-DF2": -0.15, "r²SCAN+rVV10": -0.08, "optB88-vdW": -0.16, "RPBE": -0.06, "range": "0.10 eV, 89% of their mean size (0.08 eV without RPBE)", "signs": "agree"}, "rates": {"about": "By transition-state theory, at kT/h over the highest in free energy of the top and the two sides, with no tunnelling, diffusion or count of equivalent paths. Where two fragments meet, a constant is per site, and is to be multiplied by both coverages. The adsorbate's atoms vibrate harmonically on a rigid slab, with imaginary modes and those under 50 cm⁻¹ raised to that, which understates the entropy of what is loosely bound.", "°C": [200, 300, 400], "forward": {"rev-vdW-DF2_zero_point_change_to_the_top_eV": -0.01, "rev-vdW-DF2_prefactor_over_the_top_at_300_°C_per_s": "4.0e+12", "log10_rate_constant_per_s": {"rev-vdW-DF2": [11.8, 12.0, 12.1], "r²SCAN+rVV10": [11.5, 11.7, 11.8], "optB88-vdW": [12.0, 12.1, 12.2], "RPBE": [11.8, 11.9, 12.1], "range": [0.5, 0.4, 0.4], "range_without_RPBE": [0.5, 0.4, 0.4]}}, "backward": {"rev-vdW-DF2_zero_point_change_to_the_top_eV": 0.0, "rev-vdW-DF2_prefactor_over_the_top_at_300_°C_per_s": "2.5e+12", "log10_rate_constant_per_s": {"rev-vdW-DF2": [9.9, 10.4, 10.7], "r²SCAN+rVV10": [10.4, 10.7, 11.0], "optB88-vdW": [10.0, 10.4, 10.7], "RPBE": [10.9, 11.2, 11.4], "range": [1.0, 0.8, 0.7], "range_without_RPBE": [0.5, 0.3, 0.3]}}}, "in_rev-vdW-DF2": {"apart": {"SiBr2Cl*": "Si to 1 Ti; Br to 1 Ti (×2)", "Br*": "Br to 1 Ti", "SiBrCl*": "Cl to 1 Ti; Si to 1 Si and 2 Ti; Br to 1 Ti"}, "along_the_path": {"before": {"eV_against_the_top_on_the_structures_mesh": -0.08, "parting_Si2–Br3_Å": 2.48, "bonded": "Si to 1 Ti; Br to 1 Ti (×2)"}, "top": {"eV_against_the_top_on_the_structures_mesh": 0.0, "parting_Si2–Br3_Å": 3.03, "bonded": "Si to 1 Si and 1 Ti; Br to 1 Ti (×2)"}, "after": {"eV_against_the_top_on_the_structures_mesh": -0.09, "parting_Si2–Br3_Å": 4.09, "bonded": "Si to 1 Si and 2 Ti; Br to 1 Ti (×2)"}}, "at_the_top": {"bonds_to_the_slab_Å": {"Si2–Ti(s)": [2.44], "Si2–Si(s)": [2.92], "Br3–Ti(s)": [2.51], "Br4–Ti(s)": [2.68]}, "own_bonds_Å": {"Cl1–Si2": 2.09, "Si2–Br4": 2.4}, "bader_charge_e": -0.84, "bader_charges_e": {"Cl1": -0.72, "Si2": 1.01, "Br3": -0.54, "Br4": -0.58}, "work_function_eV": {"clean": 4.59, "with_it": 5.11}, "d_band_centre_of_the_bonded_atoms_when_clean_eV": 1.03, "largest_move_of_a_slab_atom_Å": 0.26, "wavenumbers_cm-1": "74i 37 46 52 71 105 117 122 161 171 303 503", "structure_Å": "Cl1 0.00 0.00 3.24; Si2 -1.08 -0.59 1.55; Br3 -1.38 -3.51 2.32; Br4 -3.31 -0.17 2.34; Ti(s) -0.60 -0.74 -0.83; Si(s) -1.29 1.86 -0.01; Ti(s) -1.22 -3.87 -0.16; Ti(s) -3.48 0.53 -0.25"}}, "run_times": ["a search for a fragment's poses with the learned potential PET-MAD (68 atoms): 227 s on 16 vCPUs (AMD EPYC).", "a search for a step's saddles with the learned potential PET-MAD (68 atoms): 408 s on 16 vCPUs (Intel Xeon).", "rev-vdW-DF2 search for a saddle and its ends in our DFT code, with the learned potential PET-MAD choosing the steps (68 atoms): 1,035 s on 16 vCPUs (Intel Xeon).", "rev-vdW-DF2 relaxation of a slab in our DFT code (64 atoms): 52 s on 16 vCPUs (Intel Xeon).", "rev-vdW-DF2 single point on a slab in our DFT code, with a search for lower electronic states, 3 runs (64 to 68 atoms): 60 to 227 s each on 16 vCPUs (AMD EPYC, Intel Xeon).", "r²SCAN+rVV10 single point on a slab in our DFT code, with a search for lower electronic states, 2 runs (64 to 68 atoms): 89 to 346 s each on 16 vCPUs (AMD EPYC, Intel Xeon).", "optB88-vdW single point on a slab in our DFT code, with a search for lower electronic states, 2 runs (64 to 68 atoms): 41 to 72 s each on 16 vCPUs (Intel Xeon).", "RPBE single point on a slab in our DFT code, with a search for lower electronic states, 2 runs (64 to 68 atoms): 24 to 32 s each on 16 vCPUs (AMD EPYC, Intel Xeon).", "searches for saddles and their ends with a learned potential, and not DFT (68 atoms): 16 s on one shared H100.", "rev-vdW-DF2 force constants of an adsorbate by finite differences in our DFT code (68 atoms): 264 s on 16 vCPUs (Intel Xeon)."]}